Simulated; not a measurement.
{"formula": "Cs2NiVSe4", "space_group": "C2/c", "property": "refractive index and optical absorption", "method": {"name": "r²SCAN+rVV10 by independent particles, moved to HSE06's gap, without excitons, local fields, phonons or spin–orbit coupling", "program": "dft", "known_error": "We have no test on magnets, and in our tests on 54 other crystals with direct gaps over 1.2 eV, it missed the refractive index measured below the gap by 3% on average."}, "notes": ["HSE06 can open a false gap in a magnetic chalcogenide, pnictide or intermetallic compound of V, Cr, Fe, Co or Ni that is really a metal, or make a real gap far too wide: in one of our tests three times the measured one.", "The onsets share the error of HSE06's gap. In our tests on 44 magnetic insulators of 3d metals, HSE06 missed the measured gap, mostly an edge of absorption, by 0.7 eV on average, and was usually too wide.", "Coordinates of k are in the reciprocal axes of the conventional cell.", "The remaining notes are on the crystal's structure and ground state.", "r²SCAN's large moments can open a gap in a chalcogenide or pnictide of Fe, Co or Ni that is really a metal, as FeSe is, though a real gap may also be over twice as wide.", "r²SCAN+rVV10 can choose the wrong magnetic order, or give one to a crystal that really has none."], "caution": "Some of these results are doubtful; see the notes after them.", "values": {"refractive_index_at_long_wavelengths": 2.35, "electronic_permittivity": 5.51, "refractive_index_at_589_nm": 2.53, "refractive_index_at_589_nm_by_polarisation": {"at 24° from a": 2.21, "at 51° from c": 2.56, "along b": 2.79}, "birefringence_at_long_wavelengths": 0.395, "birefringence_at_589_nm": 0.579, "abbe_number": null, "onset_of_direct_absorption_at_1_per_μm_eV": 1.97, "onset_above_band_gap_eV": 0.23, "onset_of_direct_absorption_at_10_per_μm_eV": 2.79, "direct_absorption_at_589_nm_per_μm": 1.3, "efficiency_of_an_ideal_solar_cell_0.5_μm_thick_by_direct_absorption_percent": 18.6}, "structure": {"cell": {"a": 14.535, "b": 5.567, "c": 13.568, "beta": 116.96}, "sites": [["Cs", "8f", 0.1785, 0.2486, 0.096], ["Ni", "4e", 0, 0.012, 0.25], ["V", "4e", 0, 0.4995, 0.25], ["Se", "8f", 0.0609, 0.2536, 0.6563], ["Se", "8f", 0.132, 0.2626, 0.3717]], "relaxed_in": "r²SCAN+rVV10", "starting_structure": "a guess, made by putting other elements into another crystal's structure, and relaxing or resizing it with learned potentials"}, "ground_state": {"method": "r²SCAN+rVV10", "program": "dft", "energy_above_hull_meV_per_atom": 0, "magnetic_order": "antiferromagnetic"}, "notes_on_the_results": {"notes": ["Every transition is moved up by 1.35 eV, which makes the least direct gap 1.97 eV, as in HSE06. The band gap in HSE06 is 1.74 eV, and without phonons nothing is absorbed between the two.", "The transition across r²SCAN+rVV10's least direct gap, at the zone-boundary point k = (0.5, 0.5, −0.5), is weak: its Kane energy 2|p|²/m is 0.04 eV, as a mean over polarisations. No transition at that point up to 3.0 eV higher has a mean Kane energy of 1 eV.", "Some polarisation reaches 1 per μm at 1.97 eV, and at 2.50 eV all of them do, a spread of 0.53 eV. The first polarisation lies at 3° from a and the last along b, 90° apart.", "Up to 9 eV, the mean ε₂, smoothed by 0.1 eV, has 5 peaks, of which the lowest in energy and the most prominent are 5.0 at 3.2 eV, 6.1 at 4.0 eV, 4.4 at 4.8 eV and 5.4 at 5.9 eV.", "Light of 589 nm lies above the direct gap, so the index there is the real part of a complex one, which we haven't tested and which can change fast with the wavelength. The mean index rises by 0.0480 from 656 to 486 nm, for an Abbe number of 32.0, which doesn't count, since the crystal absorbs at or near those wavelengths.", "Sunlight (AM1.5G) offers 21.4 mA/cm² above the band gap of 1.74 eV, of which a film 500 nm thick on a mirror, with no reflection at its front, absorbs 14.1 by direct transitions. With only the radiative loss of a perfect absorber with that gap, a film's efficiency would be 18.6%. That is as uncertain as the absorption near the edge.", "The shift exceeds the gap that it corrects, so the strength of the absorption near the edge is uncertain. Where that absorption is strong, the index is uncertain too, even at long wavelengths. In a magnet one shift for all transitions is crude, and those within an ion's own shell, which colour many such crystals, are missing.", "The remaining notes are on the crystal's structure and ground state.", "The crystal's relaxation began in space group Fddd with 16 atoms in the primitive cell, and didn't keep that symmetry."]}, "run_times": {"this_property": ["HSE06 single point with band energies (16 atoms, 18 k-points, bands at 6 k-points, spin-polarised): 2.7 min on 16 vCPUs (Intel Xeon).", "r²SCAN+rVV10 single point with independent-particle optics (16 atoms, 100 k-points, 50-point k-mesh for the optics, 219 bands, k·p interpolation between the k-points, spin-polarised): 3.7 min on 16 vCPUs (Intel Xeon).", "r²SCAN+rVV10 single point with independent-particle optics (16 atoms, 100 k-points, 1 k-point for the optics, 46 empty bands, spin-polarised): 7.3 min on 16 vCPUs (Intel Xeon).", "Together these used 3.7 vCPU-hours."]}}